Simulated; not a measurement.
{"formula": "Mg3ZnO4", "space_group": "Cmmm", "property": "point defect", "of": {"defect": "Al on Mg's site", "site": ["Mg", "2a", 0, 0, 0]}, "method": {"name": "HSE06 supercell at one k-point, with the atoms held where r²SCAN left them after a search in PBEsol, and corrected for its size", "program": "VASP 6.6.1, with our DFT code for the band gap and the permittivities, and pydefect 0.10.1 for the correction"}, "notes": ["Only the nearest neighbours are listed, so longer bonds may be left out.", "The remaining notes are on the crystal's structure and ground state.", "The gap in r²SCAN is typically 20 to 30% too narrow, by our tests."], "caution": "Some of these results are doubtful; see the notes after them.", "structure": {"cell": {"a": 5.965, "b": 8.44, "c": 2.987}, "sites": [["Mg", "2a", 0, 0, 0], ["Mg", "4f", 0.25, 0.25, 0.5], ["Zn", "2b", 0.5, 0, 0], ["O", "4h", 0.2452, 0, 0.5], ["O", "4i", 0, 0.2473, 0]], "relaxed_in": "r²SCAN", "starting_structure": "a calculated one from the Alexandria database"}, "values": {"host_band_gap_eV": 5.29, "stable_charges": [1, 0], "transition_levels": [{"charges": "+1/0", "above_valence_band_eV": 5.26, "below_conduction_band_eV": 0.03, "kind": "shallow donor"}]}, "ground_state": {"method": "r²SCAN", "program": "our DFT code", "energy_above_hull_meV_per_atom": 24, "magnetic_order": "none"}, "notes_on_the_results": {"notes": ["Charges from +1 to −1 were calculated, in a supercell of 96 atoms whose images lie 10.3 Å apart. There, at one mean-value k-point, away from Γ, VASP relaxed ten defect structures with PBEsol, and then, with r²SCAN, the best at each charge that the defect held. A relaxation stops, often at its first step in the second functional, once it is predicted to gain under 4 meV more in the first or 8 meV in the second, and that gain is counted. One that runs out of steps may have up to 50 meV left. The size correction (after Kumagai and Oba) uses a static permittivity of 12.0 to 12.8 by axis. Of two sites it is on the one that is lowest at a charge of +1, by 0.22 eV in PBEsol. Its other charges were started only there, and on another site its levels may differ.", "VASP then ran HSE06 on two of the defect's structures and on the perfect cell, with the atoms held. Those are the states that were stable in r²SCAN or might become so, and the hybrid hasn't tested any other charge. The valence-band top is the perfect cell's highest level, moved by r²SCAN's step from its k-point to the true top, and the gap of 5.3 eV is HSE06's by our DFT code.", "As the Fermi level rises through the gap, the defect's charge goes from +1 to 0. (+1/0) is shallow: no deeper state of its electron was found, and a hydrogen-like model with a calculated band mass of 0.33 free-electron masses binds it by roughly 0.03 eV. No negative state was found to be stable in the gap.", "Counting from the valence-band top, the study from r²SCAN's energies, in the same gap, has (+1/0) shallow, about 0.03 eV from the conduction-band bottom by a hydrogen-like model.", "At a charge of +1, it has 6 O at 1.95 Å, where Mg had 6 O at 2.09 Å.", "In HSE06 some of the charge is in a band at a charge of 0, so that state is left out.", "At a charge of −1 the extra electrons spread widely from each of the search's usual starting structures that settled in PBEsol, whose conduction band lies too low. So three distorted starting structures were relaxed again at a k-point where that band lies 1.10 eV higher. None gave a settled structure with those electrons localised in the gap. A DX centre isn't ruled out.", "These further numbers aren't settled. A state at a charge of 0 isn't counted, since some of the charge is in a band. If it is counted, then by HSE06's own states, at +1 and 0, (+1/0) lies 0.29 eV inside the conduction band. The energy of so spread an electron depends on the cell. At its one k-point, the perfect crystal's lowest empty level lies 0.69 eV above the conduction-band bottom, and the electron gains up to 0.14 eV by exchange with itself.", "A shallow level's depth isn't the hybrid's own, since the model takes its mass and permittivity from the study in r²SCAN. HSE06 often makes so wide a gap too narrow, by a few tenths of an eV or, in the widest, by over 2 eV, so levels may lie further from one edge or both than is given, and one just inside the true gap may be missed.", "Another form of this crystal is 1 meV per atom lower, so this one may be unstable to a distortion that this supercell can't hold."], "on_the_method": {"known_error": "Twenty donors' levels were 0.13 eV from measured ones on average, but the eight deeper than 0.1 eV were 0.3 off and the worst 1.2."}}, "run_times": {"this_property": ["Our DFT code, r²SCAN single point (8 atoms, 120 k-points): 3 s on 4 vCPUs (AMD EPYC).", "Our DFT code, HSE06 single point with band energies (8 atoms, 105 k-points, bands at 4 k-points): 17 s on 16 vCPUs (Intel Xeon).", "Our DFT code, r²SCAN single point with band energies (8 atoms, 250 k-points, bands at 4 k-points): 4 s on 4 vCPUs (AMD EPYC).", "Our DFT code, r²SCAN DFPT Γ-point phonons, permittivity and Born charges with their ground state (8 atoms, 120 k-points, further k-points of its own for the field's response): 10 s on 16 vCPUs (AMD EPYC).", "pydefect, finite-size charge corrections, 11 runs: 2 to 3 s each on 4 vCPUs (AMD EPYC), summing to 31 s.", "Its runs, timed or not, include those on the perfect crystal, and the semilocal search for the defect's structures."]}}